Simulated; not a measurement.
{"formula": "Ti3Ta2Nb2", "space_group": "C2/m", "property": "Bader charges", "method": {"name": "r²SCAN, with Bader's analysis of the density", "program": "our DFT code", "known_error": "In our tests on over 100 crystals, our DFT code's and VASP's mean charges of an element differed by 0.01 e in the median, and by about 0.3 e at most, in perchlorates, where our DFT code's match a calculation with all the electrons."}, "notes": ["A Bader charge is not an oxidation state: in a salt it's usually smaller, and in an alloy it also counts how the atoms share the space.", "Our own script averages the atoms' charges, and gives any maximum of the density on a bond between two like atoms of a non-metal or metalloid to those atoms.", "Electrons between the atoms, as in an electride, count as an atom's unless the density has a maximum there.", "The values leave out spin–orbit coupling.", "The remaining notes are on the crystal's structure and ground state.", "r²SCAN can give a metal moments that are too large, or that the real one lacks, and can choose the wrong order."], "caution": "The crystal's structure or ground state is in some doubt; see the notes after the results.", "values": {"mean_charges_e": {"Ti": 0.66, "Ta": -0.78, "Nb": -0.21}, "mean_basin_volumes_Å3": {"Ti": 13.8, "Ta": 22.8, "Nb": 18.7}}, "structure": {"cell": {"a": 10.304, "b": 3.302, "c": 7.4, "beta": 98.82}, "sites": [["Ti", "2a", 0, 0, 0], ["Ti", "4i", 0.2838, 0, 0.8558], ["Ta", "4i", 0.4348, 0, 0.2886], ["Nb", "4i", 0.1463, 0, 0.4318]], "relaxed_in": "r²SCAN", "starting_structure": "a calculated one from the Alexandria database"}, "ground_state": {"method": "r²SCAN", "program": "our DFT code", "energy_above_hull_meV_per_atom": 55, "magnetic_order": "antiferromagnetic"}, "notes_on_the_results": {"notes": ["The remaining notes are on the crystal's structure and ground state.", "In its magnetic order, a distortion strains the crystal by up to 1.3%, which is averaged out in the structure that is given."]}, "run_times": {"this_property": ["Our DFT code, r²SCAN single point with Bader charges (14 atoms, 432 k-points, spin-polarised): 2.0 min on 16 vCPUs (AMD EPYC)."]}}